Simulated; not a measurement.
{"material": "amorphous Hf₅₈Y₂₀Nb₁₆Zr₆ oxide", "nominal_atomic_percent": {"Hf": 19.46, "Nb": 5.37, "O": 66.44, "Y": 6.71, "Zr": 2.01}, "how_its_cells_were_made": "The learned potential PET-MAD-S 1.6 cooled 6 melts of about 99 atoms (starting temperature 3800 to 4500 K) at 84 to 99 K/ps, with its pressure corrected to DFT's, to 45% of their starting temperature, and then to 300 K in a few ps. VASP, in r²SCAN+rVV10 without spin, then relaxed each glass's atoms and volume at 0 K. Springs kept the hot anions from pairing. So fast a quench leaves more disorder than a real glass has, and the composition may really crystallise or unmix.", "cell": "Number 6 of 6. One cell's values scatter about the glass's.", "atoms_in_the_cell": {"Hf": 20, "Nb": 5, "O": 67, "Y": 7, "Zr": 2}, "structure": {"method": "A learned potential's quench, last relaxed in r²SCAN+rVV10 by our DFT code.", "cubic_cell_side_angstrom": 10.917, "positions_angstrom": {"Hf": [[2.65, 7.63, 9.56], [1.77, 1.97, 8.4], [3.14, 9.69, 6.34], [5.31, 0.99, 7.18], [3.84, 5.74, 1.76], [9.13, 0.26, 6.34], [9.39, 5.12, 0.87], [0.78, 8.14, 1.3], [6.3, 10.03, 4.91], [5.66, 9.02, 0.47], [2.97, 8.15, 3.55], [2.56, 10.67, 0.15], [9.33, 2.82, 3.92], [7.0, 3.8, 7.99], [4.14, 4.68, 9.32], [5.01, 1.68, 10.37], [1.29, 1.18, 5.42], [0.09, 10.02, 8.68], [10.39, 6.07, 3.68], [10.46, 9.39, 4.31]], "Nb": [[8.28, 7.46, 9.21], [2.24, 3.88, 4.45], [6.42, 3.36, 1.65], [8.01, 0.77, 9.86], [6.36, 7.03, 3.13]], "O": [[9.19, 2.28, 5.98], [10.31, 9.46, 2.3], [4.58, 0.04, 0.79], [4.94, 2.79, 8.6], [1.63, 3.0, 6.53], [4.27, 6.58, 3.85], [6.69, 7.76, 10.12], [9.47, 1.53, 2.48], [0.49, 0.67, 7.27], [7.87, 2.57, 9.3], [7.59, 4.48, 0.66], [3.76, 6.13, 10.69], [7.12, 8.34, 2.01], [7.9, 7.44, 7.42], [2.89, 7.74, 5.71], [10.86, 3.08, 8.41], [1.12, 6.8, 10.5], [4.87, 3.68, 0.16], [2.07, 1.12, 1.47], [0.85, 0.71, 9.84], [9.73, 7.41, 5.09], [7.26, 10.22, 0.1], [2.19, 6.85, 2.03], [9.11, 0.13, 8.42], [5.75, 5.24, 2.33], [2.39, 3.7, 9.31], [6.29, 10.73, 3.04], [3.75, 4.35, 5.49], [7.16, 0.12, 6.49], [4.94, 2.59, 2.62], [3.92, 8.97, 10.26], [10.0, 4.3, 2.64], [9.6, 8.72, 9.46], [6.41, 7.88, 4.89], [0.13, 5.69, 7.42], [6.35, 5.23, 5.45], [8.05, 6.27, 3.45], [2.36, 9.41, 1.96], [3.29, 1.02, 9.62], [9.24, 5.98, 9.9], [5.15, 1.0, 5.1], [4.19, 9.59, 4.32], [5.69, 5.33, 8.19], [10.22, 6.76, 1.74], [8.51, 4.79, 7.29], [3.08, 0.78, 6.96], [9.38, 0.63, 0.15], [7.38, 3.19, 3.34], [10.38, 9.37, 6.67], [2.7, 4.32, 2.72], [4.74, 7.74, 1.83], [10.45, 0.47, 4.7], [0.41, 2.9, 4.48], [6.78, 1.8, 0.63], [3.12, 6.25, 8.15], [1.18, 9.23, 10.47], [5.02, 9.79, 6.82], [2.77, 1.99, 4.25], [6.43, 2.62, 6.57], [6.09, 0.53, 9.08], [8.45, 9.95, 4.55], [0.87, 7.84, 3.87], [1.06, 5.4, 4.87], [10.68, 3.85, 0.16], [9.4, 4.77, 5.0], [1.85, 8.9, 7.93], [1.69, 10.11, 4.92]], "Y": [[0.79, 7.37, 6.37], [8.28, 10.55, 2.06], [0.57, 4.97, 9.41], [4.06, 0.6, 2.99], [0.1, 1.85, 0.93], [5.57, 3.22, 4.69], [4.55, 6.28, 6.19]], "Zr": [[8.06, 6.19, 5.76], [10.55, 3.87, 6.6]]}}, "density": {"method": "The volume that VASP's r²SCAN+rVV10 gave after the learned potential's quench.", "known_error": "It was 4% from the measured density (root mean square) in 45 oxide glasses and dense films.", "g_per_cm3": 7.54}, "thermal_conductivity": {"method": "Calculated by the harmonic theory of Allen and Feldman, in r²SCAN+rVV10 without spin, by our plane-wave PAW DFT code. That relaxed the cell's atoms again at its volume, to 0.003 eV/Å, and found its force constants by perturbation theory, at 500 eV and Γ. They were interpolated to 4×4×4 wavevectors, with the long-ranged forces of the Born charges. A mode's diffusivity sums its couplings to the others by the heat flux, and we gave that sum's delta function a Gaussian's standard deviation of 1.1 meV, which is four spacings of the lower half of the modes. The modes have Bose–Einstein statistics, and the structure is frozen at every temperature. Anharmonicity, the long free paths of sound waves, any electrons' heat and a film's interfaces are left out.", "known_error": "It usually reads low, and it failed its check on films. For about 55 bulk oxide glasses at room temperature, it gave a median 0.8 of the measured value, and 0.65 to 1.1 for eight in ten. About a quarter of those were measured as diffusivities, which we multiplied by our own heat capacities. For 19 oxide and nitride films the median was 0.8 too, but that range was 0.5 to 1.6, and it predicted the changes between one laboratory's films no better than assuming none. In–Zn and In–Ga–Zn oxides read 0.45 to 0.75, and no oxide of Hf or Zr could be checked. Other temperatures are nearly unchecked, and the cold values can be much lower still, as Si₃N₄'s was at 100 K.", "at_300_k_w_per_m_k": 0.821, "along_x_y_and_z_at_300_k_w_per_m_k": [0.852, 0.811, 0.801], "by_temperature_w_per_m_k": {"100 K": 0.405, "150 K": 0.56, "200 K": 0.676, "250 K": 0.761, "300 K": 0.821, "400 K": 0.898, "500 K": 0.94, "600 K": 0.966}}, "dielectric_response": {"method": "Perturbation theory in r²SCAN+rVV10 by our DFT code, on a shifted 2×2×2 mesh, with the ions' part from the harmonic modes at Γ. One soft mode can dominate that part in a cell.", "known_error": "These weren't themselves checked against measurements. In 356 oxide cells both constants were a median 2% above those of a method in VASP, whose static constant erred by about 25% against measured oxides. That one was 1.6 to 1.8 times too high for five of nine films with much La or Zr, and only 0.4 to 0.6 of the four highest measured constants, those of Nb₂O₅, SrTa₂O₆, LaLuO₃ and a bismuth borate.", "electronic_dielectric_constant": 4.35, "static_dielectric_constant": 19.6, "mean_born_charges_e": {"Hf": 4.95, "Nb": 5.73, "O": -2.47, "Y": 3.99, "Zr": 5.08}}, "run_times": ["r²SCAN+rVV10 relaxation, perturbation theory with a field and Allen–Feldman sums in our DFT code (101 atoms): 917 s on 16 vCPUs (AMD EPYC)."]}